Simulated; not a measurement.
{"formula": "Sr2CaPt4Ge3", "space_group": "P-4m2", "property": "relaxed structure and formation energy", "method": {"name": "r²SCAN", "program": "our DFT code", "known_error": "On alloys and other crystals with few anions or none in our tests, it missed measured formation enthalpies by 0.05 eV per atom and volumes by 1.5% on average. Its competing phases and elements may have used any of our builds. Put on one zero, their energies agreed within 0.13 meV per atom in nine of ten, but about one magnetic run in fifty ended in another state."}, "notes": ["A learned potential took the relaxation's first steps, and DFT finished it. No distortion of lower symmetry was looked for, except any that an order of spins or orbitals brings, so the crystal may be unstable against one.", "The values with spin–orbit coupling rest on a further run, with no atom moved. All the others leave it out. In our tests on six compounds, our DFT code and VASP differed by 0.01 eV per atom on average in the coupling's effect on the formation energy.", "The hull is built from a list of measured and predicted phases of these elements, in the same method. Most of those were relaxed by a learned potential and then loosely by DFT, which in a few left the potential's cell as it was.", "In our tests the cohesive energies of 22 transition metals missed by 0.4 eV per atom on average, and a compound carries its elements' errors in proportion.", "The states at the Fermi level are averaged over about 0.1 eV.", "A label such as Pt1 counts that element's sites, in the structure's order.", "The formation energy is relative to fcc Sr (ferromagnetic in r²SCAN, unlike the real metal; the moments lower that metal by about 8 meV per Sr atom), fcc Ca, fcc Pt and diamond Ge.", "Our list of phases has no other structure of this formula, so none was compared."], "structure": {"cell": {"a": 4.389, "c": 10.869}, "sites": [["Sr", "2g", 0, 0.5, 0.2648], ["Ca", "1a", 0, 0, 0], ["Pt", "1c", 0.5, 0.5, 0.5], ["Pt", "1d", 0, 0, 0.5], ["Pt", "2g", 0, 0.5, 0.844], ["Ge", "1b", 0.5, 0.5, 0], ["Ge", "2g", 0, 0.5, 0.6181]], "relaxed_in": "r²SCAN", "before_relaxation": {"source": "a calculated one from the Alexandria database", "space_group": "P-4m2", "cell": {"a": 4.448, "c": 10.893}, "sites": [["Sr", "2g", 0, 0.5, 0.2664], ["Ca", "1a", 0, 0, 0], ["Pt", "1c", 0.5, 0.5, 0.5], ["Pt", "1d", 0, 0, 0.5], ["Pt", "2g", 0, 0.5, 0.8447], ["Ge", "1b", 0.5, 0.5, 0], ["Ge", "2g", 0, 0.5, 0.6166]]}}, "values": {"formation_energy_eV_per_atom": -0.863, "energy_above_hull_meV_per_atom": 102, "cohesive_energy_eV_per_atom": 4.87, "band_gap_eV": 0.0, "states_at_fermi_level_per_eV_per_atom": 0.53, "unenhanced_sommerfeld_coefficient_mJ_per_K2_per_mol_of_atoms": 1.24, "density_g_per_cm3": 9.62, "volume_Å3_per_atom": 20.94, "magnetic_order": "none", "formation_energy_with_spin_orbit_eV_per_atom": -0.834, "band_gap_with_spin_orbit_eV": 0.0, "states_at_fermi_level_with_spin_orbit_per_eV_per_atom": 0.52, "dimensions_of_bonding": 3, "is_polar": false, "nearest_neighbours_Å": {"Pt–Ge": 2.46, "Ca–Pt": 2.77, "Sr–Pt": 3.32}, "neighbours": {"Sr": "8 Pt (4 at 3.32 and 4 at 3.37 Å), 6 Ge (4 at 3.35 and 2 at 3.62 Å) and 2 Ca at 3.62 Å [1 more Ge at 3.84 Å]", "Ca": "4 Pt at 2.77 Å, 4 Ge at 3.10 Å and 4 Sr at 3.62 Å [distorted cuboctahedron]", "Pt1 and Pt2": "4 Ge at 2.54 Å, 4 Pt at 3.10 Å and 4 Sr at 3.37 Å", "Pt3": "3 Ge (1 at 2.46 and 2 at 2.77 Å), 2 Ca at 2.77 Å and 4 Sr at 3.32 Å", "Ge1": "4 Pt at 2.77 Å, 4 Ca at 3.10 Å and 4 Sr at 3.62 Å [distorted cuboctahedron]", "Ge2": "5 Pt (1 at 2.46 and 4 at 2.54 Å) and 4 Sr at 3.35 Å [1 more Sr at 3.84 Å]"}, "lowest_mixture_of_other_formulas": [{"formula": "SrPtGe", "space_group": "P2_13", "share_of_atoms": 0.557, "formation_energy_eV_per_atom": -0.996, "structure_is_from": "the Materials Project"}, {"formula": "Ca4Pt7Ge6", "space_group": "Im-3m", "share_of_atoms": 0.243, "formation_energy_eV_per_atom": -0.893, "structure_is_by_analogy": true}, {"formula": "CaPt2", "space_group": "Fd-3m", "share_of_atoms": 0.129, "formation_energy_eV_per_atom": -1.024, "structure_is_from": "the Materials Project"}, {"formula": "SrPt2Ge2", "space_group": "P2_1/c", "share_of_atoms": 0.071, "formation_energy_eV_per_atom": -0.858, "structure_is_by_analogy": true}], "energy_above_that_mixture_meV_per_atom": 102}, "notes_on_the_results": {"notes": ["No lower state came from starting with parallel or opposed spins."]}, "run_times": {"relaxation_and_ground_state": ["The learned potential PET-MAD, first guess at the structure, which DFT may not use (10 atoms): 10 s on 4 vCPUs (AMD EPYC).", "Our DFT code, r²SCAN single point, 8 runs: from 12 s (10 atoms, 144 k-points, light settings) to 63 s (20 atoms, 72 k-points, spin-polarised, light settings) on 4 vCPUs, summing to 3.4 min.", "Our DFT code, r²SCAN single point, 2 runs (20 atoms, 72 k-points, spin-polarised, light settings): 21 to 27 s each on 16 vCPUs (AMD EPYC).", "Our DFT code, r²SCAN relaxation (10 atoms, 196 k-points, 4 steps): 7 s on 16 vCPUs (AMD EPYC).", "Our DFT code, r²SCAN single point with band energies (10 atoms, 256 k-points, bands at 121 k-points): 18 s on 16 vCPUs (AMD EPYC).", "Our DFT code, r²SCAN single point with density of states (10 atoms, 147 k-points, 1,176-point k-mesh for the density of states): 14 s on 16 vCPUs (AMD EPYC).", "Our DFT code, r²SCAN+SOC single point with density of states (10 atoms, 147 k-points, 1,176-point k-mesh for the density of states): 37 s on 16 vCPUs (AMD EPYC).", "Together these used 47 vCPU-minutes."]}}